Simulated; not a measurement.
{"formula": "RbGdBeTe3", "space_group": "Cmcm", "property": "relaxed structure and formation energy", "method": {"name": "r²SCAN+rVV10", "program": "dft"}, "notes": ["A learned potential took the relaxation's first steps, and DFT finished it. No distortion of lower symmetry was looked for, except any that an order of spins or orbitals brings, so the crystal may be unstable against one.", "The values with spin–orbit coupling rest on a further run, with no atom moved and the spins started along c. All the others leave it out.", "The hull is built from a list of measured and predicted phases of these elements, in the same method. Most of those were relaxed by a learned potential and then loosely by DFT, which in a few left the potential's cell as it was.", "A label such as Te1 counts that element's sites, in the structure's order.", "The formation energy is relative to bcc Rb, ferromagnetic hcp Gd, hcp Be and trigonal Te.", "Our list of phases has no other structure of this formula, so none was compared.", "Its gap is called direct or indirect in the zone of the magnetic cell, which is twice as large as the crystal's primitive cell and folds its bands.", "The gap in r²SCAN+rVV10 is typically 20 to 30% too narrow, by our tests.", "With spin–orbit coupling a gap in r²SCAN+rVV10 is usually too narrow, so it needn't be nearer the real one than the gap without.", "r²SCAN+rVV10 can choose the wrong magnetic order, or give one to a crystal that really has none."], "caution": "Some of these results are doubtful; see the notes after them.", "structure": {"cell": {"a": 4.308, "b": 15.932, "c": 11.641}, "sites": [["Rb", "4c", 0, 0.2592, 0.25], ["Gd", "4a", 0, 0, 0], ["Be", "4c", 0, 0.5406, 0.25], ["Te", "4c", 0, 0.9433, 0.25], ["Te", "8f", 0, 0.3732, 0.5741]], "relaxed_in": "r²SCAN+rVV10", "before_relaxation": {"source": "a calculated one from the Open Quantum Materials Database", "space_group": "Cmcm", "cell": {"a": 4.323, "b": 16.568, "c": 11.741}, "sites": [["Rb", "4c", 0, 0.2558, 0.25], ["Gd", "4a", 0, 0, 0], ["Be", "4c", 0, 0.5363, 0.25], ["Te", "4c", 0, 0.9427, 0.25], ["Te", "8f", 0, 0.3787, 0.5769]]}}, "values": {"formation_energy_eV_per_atom": -1.198, "energy_above_hull_meV_per_atom": 44, "cohesive_energy_eV_per_atom": 3.95, "band_gap_eV": 1.66, "gap_is_direct": false, "least_direct_gap_eV": 1.8, "density_g_per_cm3": 5.28, "volume_Å3_per_atom": 33.29, "magnetic_order": "antiferromagnetic", "kind_of_order_is_decided_in_this_method": true, "net_moment_μB_per_formula_unit": 0.0, "formation_energy_with_spin_orbit_eV_per_atom": -1.19, "band_gap_with_spin_orbit_eV": 1.47, "dimensions_of_bonding": 3, "is_polar": false, "nearest_neighbours_Å": {"Be–Te": 2.47, "Gd–Te": 3.05, "Rb–Te": 3.64}, "neighbours": {"Rb": "8 Te (6 at 3.64 and 2 at 4.19 Å) and 2 Be at 4.09 Å", "Gd": "6 Te (2 at 3.05 and 4 at 3.08 Å) [GdTe₆ octahedron, angles 86 to 94°]", "Be": "4 Te (2 at 2.47 and 2 at 2.65 Å) [BeTe₄ tetrahedron]", "Te1": "2 Be at 2.65 Å (109° apart), 2 Gd at 3.05 Å and 2 Rb at 3.64 Å", "Te2": "1 Be at 2.47 Å, 2 Gd at 3.08 Å and 3 Rb (2 at 3.64 and 1 at 4.19 Å)"}, "shortest_distances_of_other_pairs_Å": {"Gd–Be": 3.68}, "lowest_mixture_of_other_formulas": [{"formula": "RbGdTe2", "space_group": "R-3m", "share_of_atoms": 0.667, "formation_energy_eV_per_atom": -1.633, "structure_is_by_analogy": true}, {"formula": "BeTe", "space_group": "F-43m", "share_of_atoms": 0.333, "formation_energy_eV_per_atom": -0.461, "structure_is_from": "the Materials Project"}], "energy_above_that_mixture_meV_per_atom": 44}, "notes_on_the_results": {"notes": ["Through its 6 Te, Gd shares edges with 2 Gd and 4 Be, and corners with 2 Gd (Gd–Te–Gd 146°). Through its 4 Te, Be shares edges with 4 Gd, and corners with 2 Be (Be–Te–Be 109°). That count leaves out Rb.", "Its band edges weren't searched for again with spin–orbit coupling, so its gap with that may be too wide."], "on_the_method": {"known_error": "On compounds with a large volume per atom in our tests, it missed measured formation enthalpies by 0.06 eV per atom and volumes by 1.7% on average. Its competing phases and elements may have used any of our builds. Put on one zero, their energies agreed within 0.13 meV per atom in nine of ten, but about one magnetic run in fifty ended in another state."}}, "run_times": {"relaxation_and_ground_state": ["The learned potential PET-OMat, first guess at the structure, which DFT may not use (12 atoms): 13 s on 4 vCPUs (AMD EPYC).", "r²SCAN+rVV10 single point, 5 runs (12 atoms, spin-polarised): from 21 s (48 k-points, light settings) to 41 s (24 k-points) on 4 vCPUs (Intel Xeon), summing to 2.4 min.", "r²SCAN+rVV10 single point, 10 runs (spin-polarised): from 11 s (24 atoms, 12 k-points, light settings) to 38 s (24 atoms, 72 k-points) on 16 vCPUs (Intel Xeon), summing to 3.4 min.", "r²SCAN+rVV10 relaxation (12 atoms, 24 k-points, spin-polarised, 6 steps): 19 s on 16 vCPUs (Intel Xeon).", "r²SCAN+rVV10 single point with band energies, 3 runs (24 atoms, spin-polarised): from 24 s (8 k-points, bands at 12 k-points) to 92 s (72 k-points, bands at 62 k-points) on 16 vCPUs (Intel Xeon), summing to 3.0 min.", "r²SCAN+rVV10+SOC single point with band energies (24 atoms, 8 k-points, bands at 12 k-points): 79 s on 16 vCPUs (Intel Xeon).", "Together these used 2.3 vCPU-hours."]}}